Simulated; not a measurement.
{"formula": "Ba3SnTeS4", "space_group": "Cmcm", "property": "point defect", "of": {"defect": "Te vacancy"}, "method": {"name": "DD-RSH-CAM supercell at one k-point, with the atoms held where r²SCAN+rVV10 left them after a search in PBEsol, and corrected for its size", "program": "VASP 6.6.1, with our DFT code for the band gap and the permittivities, and pydefect 0.10.1 for the correction", "known_error": "Seven anion vacancies' levels were 0.2 eV from measured ones on average."}, "notes": ["Charges from +2 to 0 were calculated, in a supercell of 54 atoms whose images lie 9.8 Å apart. There, at one mean-value k-point, away from Γ, VASP relaxed seven defect structures with PBEsol, and then, with r²SCAN+rVV10, the best at each charge that the defect held. A relaxation stops, often at its first step in the second functional, once it is predicted to gain under 4 meV more in the first or 8 meV in the second, and that gain is counted. One that runs out of steps may have up to 50 meV left. The size correction (after Kumagai and Oba) uses a static permittivity of 13 to 27 by axis.", "The remaining notes are on the crystal's structure and ground state.", "The gap in r²SCAN+rVV10 is typically 20 to 30% too narrow, by our tests.", "With spin–orbit coupling a gap in r²SCAN+rVV10 is usually too narrow, so it needn't be nearer the real one than the gap without."], "caution": "Some of these results are doubtful; see the notes after them.", "structure": {"cell": {"a": 6.968, "b": 16.442, "c": 9.795}, "sites": [["Ba", "4c", 0, 0.0498, 0.25], ["Ba", "8f", 0, 0.3456, 0.0164], ["Sn", "4c", 0, 0.8162, 0.25], ["Te", "4c", 0, 0.504, 0.25], ["S", "8f", 0, 0.1068, 0.5475], ["S", "8g", 0.2264, 0.2313, 0.25]], "relaxed_in": "r²SCAN+rVV10", "starting_structure": "a calculated one from the Open Quantum Materials Database"}, "values": {"host_band_gap_eV": 3.37, "stable_charges": [2, 0], "further_charges_may_be_stable": true, "transition_levels": [{"charges": "+2/0", "above_valence_band_eV": 1.25, "below_conduction_band_eV": 2.12}]}, "ground_state": {"method": "r²SCAN+rVV10", "program": "our DFT code", "energy_above_hull_meV_per_atom": 10, "magnetic_order": "none"}, "notes_on_the_results": {"notes": ["VASP then ran DD-RSH-CAM on three of the defect's structures and on the perfect cell, with the atoms held. Those are the states that were stable in r²SCAN or might become so, and the hybrid hasn't tested any other charge. The valence-band top is the perfect cell's highest level, moved by r²SCAN's step from its k-point to the true top, and the gap of 3.4 eV is DD-RSH-CAM's by our DFT code. These values leave out spin–orbit coupling, which narrows the ground state's gap by 0.13 eV. DD-RSH-CAM's share of exact exchange falls from 100% at short range to 19% at long range, which is the inverse of the crystal's electronic permittivity, and is half way between at 0.4 Å.", "As the Fermi level rises through the gap, the defect's charge goes from +2 to 0. (+2/0) lies 1.25 eV above the valence-band top and 2.12 eV below the conduction-band bottom. It takes more than one electron at once (negative U), and there the charge +1 lies 1.20 eV higher. No negative state was found to be stable in the gap.", "Counting from the valence-band top, the study from r²SCAN+rVV10's energies, in HSE06's gap of 2.8 eV, has (+2/0) at 0.72 eV. That puts (+2/0) 2.04 eV below HSE06's conduction-band bottom.", "At a charge of +2, its 6 nearest Ba (at first 3.47 to 3.60 Å away) move about 0.2 Å outwards, and its 2 nearest S (at first 4.19 Å away) move about 0.2 Å inwards. At a charge of 0, one S atom nearby moves 4.1 Å, into the empty site, and then has 6 Ba at 3.28 to 3.68 Å and 1 S at 3.98 Å.", "At a charge of +2 at least one starting structure didn't settle, or rearranged the whole cell, and is left out. No run was made at a negative charge, since the search stops where PBEsol shows no level of the defect's own for more electrons, so such a state isn't ruled out. Not every starting structure settled in the search for a distortion that traps an electron at a charge of +2, so a lower state at a charge of +1 may have been missed.", "At a charge of 0 it has in effect become S on Te's site beside a vacancy of S. No barrier to that change was calculated, so a plain vacancy may persist, with other levels. Only the nearest neighbours are listed, so longer bonds may be left out."]}, "run_times": {"this_property": ["Our DFT code, r²SCAN DFPT permittivity and Born charges with their ground state (18 atoms, 36 k-points, further k-points of its own for the field's response): 70 s on 16 vCPUs (AMD EPYC).", "Our DFT code, RPA@r²SCAN dielectric matrix at one q-point with its ground state (18 atoms, 3 k-points, 2,340 empty bands, 100 eV screening cutoff): 73 s on 16 vCPUs (AMD EPYC).", "Our DFT code, DD-RSH-CAM single point (18 atoms, 32 k-points): 2.5 min on 32 vCPUs (Intel Xeon).", "Our DFT code, r²SCAN single point, 2 runs (18 atoms): 21 s (72 k-points) and 22 s (24 k-points) on 4 vCPUs (AMD EPYC).", "Our DFT code, r²SCAN single point with band energies (18 atoms, 24 k-points, bands at 49 k-points): 18 s on 16 vCPUs (AMD EPYC).", "Our DFT code, r²SCAN single point with band energies (18 atoms, 24 k-points, bands at 8 k-points): 21 s on 4 vCPUs (AMD EPYC).", "Our DFT code, HSE06 single point (18 atoms, 32 k-points): 1.9 min on 32 vCPUs (Intel Xeon).", "Our DFT code, r²SCAN single point with band energies (18 atoms, 45 k-points, bands at 4 k-points): 22 s on 4 vCPUs (Intel Xeon).", "Our DFT code, r²SCAN DFPT Γ-point phonons, permittivity and Born charges with their ground state (18 atoms, 36 k-points, further k-points of its own for the field's response): 56 s on 16 vCPUs (AMD EPYC).", "Our DFT code, r²SCAN DFPT Γ-point phonons with their ground state (18 atoms, 120 k-points): 73 s on 16 vCPUs (AMD EPYC).", "pydefect, finite-size charge corrections, 16 runs: 2 to 10 s each on 4 vCPUs (AMD EPYC), summing to 53 s.", "Its runs, timed or not, include those on the perfect crystal, and the semilocal search for the defect's structures."]}}